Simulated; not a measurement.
{"formula": "SnGeSe2", "space_group": "Pmc2_1", "property": "dielectric response", "method": {"name": "r²SCAN perturbation theory for the field, and r²SCAN+rVV10 finite displacements for the vibrations, at 0 K", "program": "dft", "known_error": "In our tests against measurements, in r²SCAN, electronic permittivities of main-group and closed-shell compounds were typically 4% too high (65 crystals), and static ones from 20 to 40 were 16% off (20, mostly measured at room temperature)."}, "notes": ["In our tests on crystals that have gaps under 1.5 eV and no Pb or Bi, the electronic permittivity was up to 40% off.", "The indices and the reflectance, at normal incidence, hold well below the gap and above the vibrations, and the polarisability is by Clausius and Mossotti's relation. A single permittivity is a mean over directions, and the single index and the reflectance follow from the mean electronic permittivity. The principal indices are listed lowest first, and the birefringence is their spread.", "Tensors have x along a and y in the plane of a and b, and a Born tensor is that of the atom at its site's listed position, with a row for each direction of the field. An element's sites are numbered in the structure's order.", "The listed frequencies are harmonic, at Γ and transverse, with each degenerate set given once. Stability away from Γ wasn't calculated.", "The static permittivity is for a cell that keeps its shape, so it leaves out any part from a piezoelectric strain.", "The values leave out spin–orbit coupling."], "caution": "Some of these results are doubtful; see the notes after them.", "values": {"static_permittivity": 27.3, "electronic_permittivity": 14.2, "ionic_permittivity": 13.1, "refractive_index": 3.77, "principal_refractive_indices": [3.663, 3.773, 3.868], "birefringence": 0.206, "reflectance_below_the_gap": 0.337, "electronic_polarisability_Å3_per_formula_unit": 19.7, "static_permittivity_tensor": [[29.6, 0, 0], [0, 23.0, 0], [0, 0, 29.3]], "electronic_permittivity_tensor": [[15.0, 0, 0], [0, 13.4, 0], [0, 0, 14.2]], "born_charges_e": [{"site": "Sn", "mean": 3.68, "tensor": [[3.52, 0, 0], [0, 3.72, -0.73], [0, 0.03, 3.79]]}, {"site": "Ge", "mean": 2.61, "tensor": [[3.26, 0, 0], [0, 1.9, -0.8], [0, -0.02, 2.69]]}, {"site": "Se1", "mean": -3.19, "tensor": [[-3.72, 0, 0], [0, -2.45, 0.54], [0, 0.38, -3.41]]}, {"site": "Se2", "mean": -3.1, "tensor": [[-3.07, 0, 0], [0, -3.17, 0.99], [0, 0.95, -3.07]]}], "infrared_active_frequencies_cm-1": [36, 58, 65, 72, 75, 82, 89, 136, 140, 152, 152, 164, 166, 185, 195, 202, 222], "permittivity_that_each_adds": [0.98, 0.01, 0.45, 0.68, 0.17, 0.42, 0.87, 2.27, 4.31, 0.0, 0.11, 1.46, 0.0, 0.58, 0.41, 0.34, 0.0], "other_optical_frequencies_cm-1": [35, 63, 143, 148], "highest_polar_longitudinal_frequency_cm-1": 222}, "structure": {"cell": {"a": 3.951, "b": 4.58, "c": 11.187}, "sites": [["Sn", "2a", 0, 0.1354, 0], ["Ge", "2b", 0.5, 0.3762, 0.2366], ["Se", "2a", 0, 0.261, 0.7542], ["Se", "2b", 0.5, 0.2692, 0.4585]], "relaxed_in": "r²SCAN+rVV10", "starting_structure": "a calculated one from the Materials Project"}, "ground_state": {"method": "r²SCAN+rVV10", "program": "dft", "energy_above_hull_meV_per_atom": 21, "magnetic_order": "none"}, "notes_on_the_results": {"notes": ["Light that passes straight through the layers has indices of 3.663 and 3.868, which differ by 0.206. The least direct gap is only 1.23 eV in r²SCAN+rVV10, whose gaps are usually too narrow, so the electronic permittivity and the figures that grow with it may be too large. In our tests r²SCAN's ε∞ was 7% above measurement in GaAs, but 29% in Cu₂O, whose band edge has d states.", "For a field straight across the layers the static permittivity is 29.3. Of the 13.1 that the ions add to the mean permittivity, 4.31 comes from the vibration at 140 cm⁻¹ (kinetic energy 54% Se, 30% Ge and 16% Sn), 2.27 from that at 136 cm⁻¹ (68% Se and 30% Sn) and 1.46 from that at 164 cm⁻¹ (71% Se and 24% Sn). The lowest vibration that adds 0.1 or more is at 36 cm⁻¹ (52% Sn, 35% Se and 13% Ge), and adds 0.98. The polar vibrations' mean frequency, weighted by what each adds and taken over inverse squares, is 89 cm⁻¹.", "The lowest optical vibration's kinetic energy is 44% Sn, 40% Se and 16% Ge, and the highest one's 50% Se and 46% Ge.", "The remaining notes are on the crystal's structure and ground state.", "At its size, the gap in r²SCAN+rVV10 is typically 20 to 40% too narrow, by our tests, and can be under half the real one."]}, "run_times": {"this_property": ["r²SCAN+rVV10 finite-difference Γ-point phonons with their ground state (8 atoms, 120 k-points): 8.1 min on 4 vCPUs (Intel Xeon Platinum 8375C).", "r²SCAN DFPT permittivity and Born charges with their ground state (8 atoms, 120 k-points, 360-point k-mesh for the density and further k-points of its own for the field's response): 7.8 min on 4 vCPUs (Intel Xeon 6975P-C).", "Together these used 63 vCPU-minutes."]}}